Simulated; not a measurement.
{"formula": "LaRh3PtB", "space_group": "P6/mmm", "property": "orbital make-up of the electronic states", "method": {"name": "r²SCAN, with Löwdin's projections of the states", "program": "our DFT code", "known_error": "In our tests on 61 crystals, our DFT code and VASP agreed within 0.05 eV on a centre and 1 point on a share nine times in ten, but another choice of orbitals often changes a share by 10 to 60% of itself, and typically moves a centre by 0.1 eV, or by 0.3 for an early metal's d and 0.7 for a metal's p."}, "notes": ["Our DFT code projects the states on free atoms' orbitals, made orthogonal by Löwdin's method, and our own script averages over energy, so counts and shares are approximate.", "A shell's centre is the mean energy of the middle 80% of its filled states, over all its element's atoms, and its marks are the means around their 10% and 90% points. Its count includes its share of the bonds, so a formally empty shell has one too.", "Energies are from the Fermi level, and states are counted down to −12 eV, or −17 for La 5d and B 2p. A shell may have gaps between its marks, so its centre is a mean and needn't be a level. Weight in a distant band can pull a mark far out, and the centre too.", "Densities of states are of both spins, and are converged to about 5%, except beside narrow peaks and in dips. Those at the Fermi level are averaged over about 0.1 eV, so beside a steep edge they take in its tail.", "The rest of the states lies in shells that aren't named, such as most elements' outer s, or in no orbital, as between the atoms. Most metals' empty p shells aren't projected on, so their neighbours' counts and shares take in part of that weight.", "The d shell of La is wide enough to take in part of the neighbours' states, so its weight in the filled states and at the Fermi level can be too high.", "The f shell of La is empty in the free atom, so its count is mixed in from other states, and its weight in the filled states and at the Fermi level depends much on the projection.", "These states are calculated without spin–orbit coupling, which would split Pt 5d."], "structure": {"cell": {"a": 5.444, "c": 7.421}, "sites": [["La", "1a", 0, 0, 0], ["La", "1b", 0, 0, 0.5], ["Rh", "6i", 0.5, 0, 0.3018], ["Pt", "2c", "1/3", "2/3", 0], ["B", "2d", "1/3", "2/3", 0.5]], "relaxed_in": "r²SCAN", "starting_structure": "a calculated one, made by putting other elements into a structure from the Materials Project or the Crystallography Open Database and relaxing it with the learned potential PET-OMat"}, "values": {"filled_shells": {"La 5d": {"electrons_per_atom": 2.0, "centre_eV": -2.85, "lower_mark_eV": -5.9, "upper_mark_eV": -0.7}, "La 4f": {"electrons_per_atom": 0.2, "centre_eV": -1.89, "lower_mark_eV": -4.3, "upper_mark_eV": -0.4}, "Rh 4d": {"electrons_per_atom": 8.2, "centre_eV": -2.61, "lower_mark_eV": -5.1, "upper_mark_eV": -0.7}, "Pt 5d": {"electrons_per_atom": 8.9, "centre_eV": -2.9, "lower_mark_eV": -4.6, "upper_mark_eV": -0.8}, "B 2p": {"electrons_per_atom": 2.3, "centre_eV": -4.27, "lower_mark_eV": -6.1, "upper_mark_eV": -1.3}}, "states_at_the_fermi_level_per_eV_per_atom": 0.8, "mean_states_per_eV_per_atom_in_ranges_from_the_fermi_level": {"−1.5 to 0 eV": 1.22, "−0.3 to 0 eV": 0.78, "0 to 0.3 eV": 0.7, "0 to 1.5 eV": 0.42}, "shares_at_the_fermi_level_percent": {"Rh 4d": 57, "Pt 5d": 18, "La 5d": 7, "B 2p": 7, "La 4f": 1, "the rest": 10}, "states_at_the_fermi_level_per_eV_per_atom_of_its_element": {"La 5d": 0.35, "La 4f": 0.064, "Rh 4d": 0.91, "Pt 5d": 0.84, "B 2p": 0.33}}, "ground_state": {"method": "r²SCAN", "program": "our DFT code", "energy_above_hull_meV_per_atom": 0, "magnetic_order": "none"}, "notes_on_the_results": {"notes": ["Within 1.5 eV of the Fermi level the density of states, per eV and atom and averaged over about 0.1 eV, is highest (1.79) at −1.20 eV. Within 1.5 eV of the Fermi level it is lowest (0.28) at +0.80 eV."]}, "run_times": {"this_property": ["Our DFT code, r²SCAN single point with density of states (12 atoms, 320 k-points, 1,764-point k-mesh for the density of states): 17 s on 16 vCPUs (AMD EPYC)."]}}